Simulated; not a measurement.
{"formula": "FeNiPt", "space_group": "Amm2", "property": "magnetic moments under pressure", "method": {"name": "r²SCAN, from cells of slightly less and more volume with the shape and atoms relaxed, at 0 K", "program": "dft", "known_error": "In our tests of r²SCAN on three strongly magnetic metals, the net moment's fall with pressure was within 12% of the measured one in two of them, but three times too small in YFe₂, and in 29 crystals whose d ln m/d ln V was 1 or more, another meta-GGA found no magnetic order in half, and typically differed by a factor of two in the rest."}, "notes": ["The values leave out spin–orbit coupling.", "The remaining notes are on the crystal's structure and ground state.", "r²SCAN puts the magnetic metals Cr, Fe and Co too low in energy beside many of their compounds, so one that has been made can seem unstable, most of all where that element is among its competing phases.", "r²SCAN can give a metal moments that are too large, or that the real one lacks, and can choose the wrong order."], "values": {"log_moment_slope_with_log_volume": 0.46, "hydrostatic_bulk_modulus_GPa": 212}, "structure": {"cell": {"a": 3.783, "b": 3.625, "c": 11.228}, "sites": [["Fe", "2a", 0, 0, 0], ["Fe", "2b", 0.5, 0, 0.1752], ["Ni", "2a", 0, 0, 0.3458], ["Ni", "2b", 0.5, 0, 0.5087], ["Pt", "2a", 0, 0, 0.6663], ["Pt", "2b", 0.5, 0, 0.8443]], "relaxed_in": "r²SCAN", "starting_structure": "a calculated one from the Alexandria database"}, "ground_state": {"method": "r²SCAN", "program": "dft", "energy_above_hull_meV_per_atom": 36, "magnetic_order": "ferromagnetic"}, "notes_on_the_results": {"notes": ["With 2% less and more volume (steps of 0.02 in ln V), and the shape and atoms relaxed, in the same magnetic order, the pressure changes by +4.45 and −4.03 GPa, which is a bulk modulus of 212 GPa. Each 1% of volume changes a by 0.32%, b by 0.30% and c by 0.39%.", "The integral of the spin density's size, which is 1.62 μB per atom, changes by −0.92% when squeezed and by +0.92% when stretched, so d ln m/d ln V is 0.46. The net moment changes by −0.032 and +0.033 μB per formula unit."]}, "run_times": {"this_property": ["r²SCAN relaxation in a fixed cell, 6 runs (6 atoms, 1,200 k-points, spin-polarised): from 23 s (1 step) to 48 s (4 steps) on 16 vCPUs (AMD EPYC), summing to 3.7 min."]}}